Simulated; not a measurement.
{"formula": "CoP", "space_group": "Pnma", "property": "the elastic constants, and the bulk, shear and Young's moduli", "method": {"name": "small strains, starting from the crystal as relaxed in LDA", "program": "our DFT code", "run_in": "LDA", "as_run": ["Our DFT code strained the relaxed crystal, in LDA."], "in_general": "The cell is strained slightly along each independent direction, its atoms are relaxed, and the elastic constants are read from the stresses, in the ground state's own method and magnetic order. The moduli are Hill's means for a dense polycrystal at 0 K. They say how a perfect crystal gives at first, and nothing of when it yields or breaks. Our DFT code, VASP or ABINIT gives the forces and stresses, and our own scripts fit the constants to them. Outside our DFT code they also relax the atoms, and they correct VASP's stress for its cutoff."}, "notes": ["Our DFT code strained the relaxed crystal, in LDA."], "structure": {"cell": {"a": 4.963, "b": 3.213, "c": 5.426}, "sites": [["Co", "4c", 0.0018, 0.25, 0.1954], ["P", "4c", 0.1908, 0.25, 0.583]], "relaxed_in": "LDA", "starting_structure": "a measured one from the Crystallography Open Database"}, "values": {"bulk_modulus_in_GPa": 235, "shear_modulus_in_GPa": 127, "Young's_modulus_in_GPa": 324}, "notes_on_the_results": {"notes": ["Elastic constants in GPa (atoms relaxed under strains of about 2%, x along a and y in the plane of a and b): C₁₁ = 415, C₁₂ = 172, C₁₃ = 144, C₂₂ = 352, C₂₃ = 170, C₃₃ = 375, C₄₄ = 133, C₅₅ = 156, C₆₆ = 138.", "A polycrystal, by Hill's mean: bulk modulus 235 GPa, shear modulus 127 GPa, Young's modulus 324 GPa, Poisson's ratio 0.27."]}, "run_times": {"this_calculation": ["Our DFT code, LDA relaxation in a fixed cell for the elastic constants, 6 runs (8 atoms, 3,822 k-points, 5 steps): 56 s to 2.0 min each on 16 vCPUs (AMD EPYC), summing to 8.1 min."]}}